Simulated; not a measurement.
{"formula": "Rb3AuSn4", "space_group": "Pmmn", "property": "elastic stiffness", "method": {"name": "r²SCAN, from the stresses under strains of about 1% with the atoms relaxed, at 0 K", "program": "dft", "known_error": "In our tests of r²SCAN on semiconductors and insulators without moments, the bulk modulus was typically 6% from the measured one (167 crystals), and the shear modulus 4%, mostly too high (57)."}, "notes": ["The constants are the independent ones, in Voigt's notation, with x along a and y in the plane of a and b.", "The first three moduli are a polycrystal's, as Hill's means of Reuss's and Voigt's bounds, and they give the sound speeds and the Debye temperature. The hydrostatic bulk modulus is a single crystal's, in the limit of zero pressure. The minimum conductivity is Cahill's estimate of what vibrations alone would carry in the same solid fully disordered, at high temperature, and isn't the crystal's.", "An elastically stable crystal can still have unstable vibrations.", "The values leave out spin–orbit coupling.", "The remaining notes are on the crystal's structure and ground state.", "In an intermetallic compound, boride, carbide or silicide of a transition metal, the gap in r²SCAN can be too wide as well as too narrow."], "structure": {"origin_choice": 2, "cell": {"a": 7.263, "b": 13.219, "c": 6.625}, "sites": [["Rb", "2a", 0.25, 0.25, 0.0577], ["Rb", "4e", 0.25, 0.0075, 0.669], ["Au", "2b", 0.25, 0.75, 0.8137], ["Sn", "4e", 0.25, 0.6328, 0.1658], ["Sn", "4f", 0.5358, 0.25, 0.5394]], "relaxed_in": "r²SCAN", "starting_structure": "a calculated one from the Materials Project"}, "values": {"bulk_modulus_GPa": 16.0, "shear_modulus_GPa": 8.2, "young_modulus_GPa": 20.9, "poisson_ratio": 0.28, "elastically_stable": true, "elastic_constants_GPa": {"C11": 23.3, "C12": 9.3, "C13": 7.8, "C22": 20.4, "C23": 7.9, "C33": 62.7, "C44": 6.0, "C55": 6.0, "C66": 6.7}, "density_g_per_cm3": 4.85, "hydrostatic_bulk_modulus_GPa": 14.6, "bulk_modulus_bounds_GPa": [14.6, 17.4], "shear_modulus_bounds_GPa": [7.2, 9.2], "universal_anisotropy_index": 1.6, "bulk_over_shear_modulus": 1.96, "young_moduli_along_x_y_z_GPa": [18.8, 16.3, 58.7], "linear_compressibilities_along_x_y_z_per_TPa": [26.7, 33.6, 8.39], "longitudinal_sound_speed_km_per_s": 2.35, "transverse_sound_speed_km_per_s": 1.3, "mean_sound_speed_km_per_s": 1.45, "debye_temperature_K": 126, "minimum_lattice_thermal_conductivity_W_per_m_K": 0.24}, "ground_state": {"method": "r²SCAN", "program": "dft", "energy_above_hull_meV_per_atom": 0, "magnetic_order": "none"}, "run_times": {"this_property": ["r²SCAN relaxation in a fixed cell for the elastic constants, 7 runs (16 atoms, 100 k-points): from 53 s (3 steps) to 12 min (5 steps) on 4 vCPUs, summing to 34 min.", "r²SCAN single point for the elastic constants (16 atoms, 100 k-points): 28 s on 4 vCPUs (AMD EPYC 9R45).", "Together these used 2.3 vCPU-hours."]}}